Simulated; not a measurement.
{"formula": "Zr2FeIn", "space_group": "P4/mmm", "property": "plasma frequency and Fermi velocity", "method": {"name": "r²SCAN", "program": "The DFT code and BoltzTraP2 26.3.1", "known_error": "In our tests on 28 metals, its plasma frequencies missed the measured ones by 13% in the median and were mostly too high, most of all in the magnets Fe and FeSn, at 1.7 and 2.6 times the measured."}, "notes": ["BoltzTraP2 interpolated the bands from 600 irreducible k-points. The sums over the Fermi surface are at 300 K, without spin–orbit coupling. The plasma frequency is Drude's, unscreened. All electrons are taken to have one mean free path λ, which isn't calculated. Correlations that make electrons heavier are left out.", "These are the figures of the magnetic order that is given, and can change much with that order.", "The remaining notes are on the crystal's structure and ground state.", "r²SCAN puts the magnetic metals Cr, Fe and Co too low in energy beside many of their compounds, so one that has been made can seem unstable, most of all where that element is among its competing phases.", "r²SCAN can give a metal moments that are too large, or that the real one lacks, and can choose the wrong order."], "structure": {"cell": {"a": 3.302, "c": 7.166}, "sites": [["Zr", "2g", 0, 0, 0.2136], ["Fe", "1c", 0.5, 0.5, 0], ["In", "1d", 0.5, 0.5, 0.5]], "relaxed_in": "r²SCAN", "starting_structure": "a calculated one from the Alexandria database"}, "values": {"plasma_frequency_eV": 3.3, "rms_fermi_velocity_1e5_m_per_s": 4.38, "resistivity_times_mean_free_path_1e-16_ohm_m2": 21.1, "lowest_plasma_frequency_eV": 3.22, "highest_plasma_frequency_eV": 3.44, "resistivity_times_mean_free_path_along_best_axis_1e-16_ohm_m2": 19.4, "resistivity_times_mean_free_path_along_worst_axis_1e-16_ohm_m2": 22.0, "spin_polarisation_of_current_percent": 45}, "ground_state": {"method": "r²SCAN", "program": "dft", "energy_above_hull_meV_per_atom": 86, "magnetic_order": "ferromagnetic"}, "notes_on_the_results": {"notes": ["The plasma frequency is 3.22 eV in the ab plane and 3.44 along c, with a root mean square of 3.30.", "The resistivity times λ is 22.0 × 10⁻¹⁶ Ω m² in the ab plane and 19.4 along c, with a harmonic mean of 21.1.", "The mean plasma frequency is 2.81 eV for the majority spin and 1.73 eV for the minority spin, which add in squares. In these sums the two spins have 0.27 and 0.15 states per eV and atom, with root-mean-square velocities of 4.63 and 3.88 × 10⁵ m/s. With one relaxation time, the current's spin polarisation is 45%, in favour of the majority spin."]}, "run_times": {"this_property": ["r²SCAN single point with band energies, 5 runs (4 atoms, 2,700 k-points, spin-polarised): from 10 s (bands at 105 k-points) to 20 s (bands at 600 k-points) on 16 vCPUs (AMD EPYC), summing to 76 s.", "BoltzTraP2, band interpolation and Boltzmann transport, 3 runs (4 atoms, 7 bands): from 7 s (252 irreducible k-points) to 9 s (600 irreducible k-points) on 4 vCPUs (Intel Xeon), summing to 24 s.", "Together these used 22 vCPU-minutes."]}}